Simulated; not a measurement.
{"formula": "NbZn15", "space_group": "P-6m2", "property": "plasma frequency and Fermi velocity", "method": {"name": "r²SCAN", "program": "The DFT code and BoltzTraP2 26.3.1", "known_error": "In our tests on 28 metals, its plasma frequencies missed the measured ones by 13% in the median and were mostly too high, most of all in the magnets Fe and FeSn, at 1.7 and 2.6 times the measured."}, "notes": ["BoltzTraP2 interpolated the bands from 198 irreducible k-points. The sums over the Fermi surface are at 300 K, without spin–orbit coupling. The plasma frequency is Drude's, unscreened. All electrons are taken to have one mean free path λ, which isn't calculated. Correlations that make electrons heavier are left out."], "structure": {"cell": {"a": 5.579, "c": 8.624}, "sites": [["Nb", "1a", 0, 0, 0], ["Zn", "1b", 0, 0, 0.5], ["Zn", "2h", "1/3", "2/3", 0.2457], ["Zn", "3j", 0.5026, 0.4974, 0], ["Zn", "3k", 0.4978, 0.5022, 0.5], ["Zn", "6n", 0.8332, 0.1668, 0.2552]], "relaxed_in": "r²SCAN", "starting_structure": "a calculated one from the Alexandria database"}, "values": {"plasma_frequency_eV": 4.64, "rms_fermi_velocity_1e5_m_per_s": 5.36, "resistivity_times_mean_free_path_1e-16_ohm_m2": 14.2, "lowest_plasma_frequency_eV": 3.61, "highest_plasma_frequency_eV": 5.08, "resistivity_times_mean_free_path_along_best_axis_1e-16_ohm_m2": 12.3, "resistivity_times_mean_free_path_along_worst_axis_1e-16_ohm_m2": 20.3}, "ground_state": {"method": "r²SCAN", "program": "dft", "energy_above_hull_meV_per_atom": 61, "magnetic_order": "none"}, "notes_on_the_results": {"notes": ["The plasma frequency is 5.08 eV in the ab plane and 3.61 along c, with a root mean square of 4.64. On their own k-mesh, these sums have 0.42 states per eV and atom at the Fermi level.", "The resistivity times λ is 12.3 × 10⁻¹⁶ Ω m² in the ab plane and 20.3 along c, with a harmonic mean of 14.2."]}, "run_times": {"this_property": ["r²SCAN single point with band energies, 5 runs (16 atoms, 245 k-points): from 12 s (bands at 48 k-points) to 58 s (bands at 320 k-points) on 16 vCPUs (AMD EPYC), summing to 2.6 min.", "BoltzTraP2, band interpolation and Boltzmann transport, 3 runs (16 atoms, 7 bands): from 7 s (48 irreducible k-points) to 9 s (95 irreducible k-points) on 4 vCPUs, summing to 23 s.", "Together these used 43 vCPU-minutes."]}}